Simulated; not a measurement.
{"formula": "HfAu2", "space_group": "I4/mmm", "property": "relaxed structure and ground state", "method": {"name": "PBE", "program": "VASP 6.6.1", "in_general": "The crystal is relaxed with density functional theory in VASP, a plane-wave PAW code, using PBE, a GGA functional, with spin. DFT starts from a learned potential's guess (PET-MAD or PET-OMat) where that lies near the starting structure, and from the starting structure too where the guess goes far. A few collinear magnetic orders are tried wherever a moment survives, and the relaxation keeps the starting symmetry unless such an order lowers it. All this is at 0 K, for perfectly ordered crystals, without zero-point energy, spin–orbit coupling, a Hubbard U or long-range dispersion forces. VASP gives the energies, forces and stresses, and our own optimiser moves the atoms and the cell, with the stress corrected for the finite cutoff."}, "values": {"volume_Å3_per_atom": 18.71, "density_g_per_cm3": 16.93, "formation_energy_eV_per_atom": -0.572, "band_gap_eV": 0.0, "magnetic_order": "none"}, "structure": {"cell": {"a": 3.576, "c": 8.78}, "sites": [["Hf", "2a", 0, 0, 0], ["Au", "4e", 0, 0, 0.333]], "relaxed_in": "PBE", "starting_structure": "a calculated one from the Materials Project", "before_relaxation": {"space_group": "I4/mmm", "cell": {"a": 3.546, "c": 8.713}, "sites": [["Hf", "2a", 0, 0, 0], ["Au", "4e", 0, 0, 0.3326]]}}, "notes_on_the_results": {"notes": ["Relaxed HfAu₂: space group I4/mmm, 3 atoms in the primitive cell, 18.71 Å³ per atom, 16.93 g/cm³", "Neighbours: Hf has 10 Au at 2.92 Å and 4 Hf at 3.58 Å. Au has 5 Au (4 at 2.92 and 1 at 2.93 Å) and 5 Hf at 2.92 Å.", "Formation energy: −0.572 eV per atom, from hcp Hf (space group P6_3/mmc) and fcc Au (space group Fm-3m).", "Magnetism: no moments. No lower state came from starting with parallel spins.", "Band gap (PBE): none, so it is a metal. The density of states at the Fermi level, averaged over about 0.1 eV, is 0.57 per eV per atom."]}, "run_times": {"this_calculation": ["VASP, PBE single point, 3 runs (3 atoms, light settings): from 12 s (400 k-points) to 25 s (400 k-points, spin-polarised) on 16 vCPUs, summing to 51 s.", "The learned potential PET-OMat, finite-difference Hessian to precondition DFT's relaxation, 2 runs (3 atoms): 9 s each on 4 vCPUs (Intel Xeon).", "VASP, PBE relaxation, 2 runs (3 atoms, 2 steps): 23 s (400 k-points) and 62 s (1,944 k-points) on 16 vCPUs (AMD EPYC).", "VASP, PBE single point with band energies (3 atoms, 864 k-points, bands at 184 k-points): 29 s on 16 vCPUs (AMD EPYC).", "Together these used 45 vCPU-minutes."]}}